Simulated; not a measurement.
{"formula": "TaSe2", "space_group": "P-3m1", "property": "orbital make-up of the electronic states", "method": {"name": "r²SCAN+rVV10, with Löwdin's projections of the states", "program": "our DFT code", "known_error": "In our tests on 61 crystals, our DFT code and VASP agreed within 0.05 eV on a centre and 1 point on a share nine times in ten, but another choice of orbitals often changes a share by 10 to 60% of itself, and typically moves a centre by 0.1 eV, or by 0.3 for an early metal's d and 0.7 for a metal's p."}, "notes": ["Our DFT code projects the states on free atoms' orbitals, made orthogonal by Löwdin's method, and our own script averages over energy, so counts and shares are approximate.", "A shell's centre is the mean energy of the middle 80% of its filled states, over all its element's atoms, and its marks are the means around their 10% and 90% points. Its count includes its share of the bonds, so a formally empty shell has one too.", "Energies are from the Fermi level, and states are counted down to −17 eV. A shell may have gaps between its marks, so its centre is a mean and needn't be a level. Weight in a distant band can pull a mark far out, and the centre too.", "Densities of states are of both spins, and are converged to about 5%, except beside narrow peaks and in dips. Those at the Fermi level are averaged over about 0.1 eV, so beside a steep edge they take in its tail.", "The rest of the states lies in shells that aren't named, such as most elements' outer s, or in no orbital, as between the atoms. Most metals' empty p shells aren't projected on, so their neighbours' counts and shares take in part of that weight.", "These states are calculated without spin–orbit coupling, which would split Se 4p and Ta 5d."], "values": {"filled_shells": {"Ta 5d": {"electrons_per_atom": 3.9, "centre_eV": null, "lower_mark_eV": null, "upper_mark_eV": -0.5}, "Se 4p": {"electrons_per_atom": 4.3, "centre_eV": -3.85, "lower_mark_eV": -5.9, "upper_mark_eV": -1.8}}, "states_at_the_fermi_level_per_eV_per_atom": 0.53, "mean_states_per_eV_per_atom_in_ranges_from_the_fermi_level": {"−1.5 to 0 eV": 0.29, "−0.3 to 0 eV": 0.46, "0 to 0.3 eV": 0.58, "0 to 1.5 eV": 0.5}, "shares_at_the_fermi_level_percent": {"Ta 5d": 72, "Se 4p": 24, "the rest": 4}, "states_at_the_fermi_level_per_eV_per_atom_of_its_element": {"Ta 5d": 1.14, "Se 4p": 0.19}}, "structure": {"cell": {"a": 3.485, "c": 6.306}, "sites": [["Ta", "1a", 0, 0, 0], ["Se", "2d", "1/3", "2/3", 0.2592]], "relaxed_in": "r²SCAN+rVV10", "starting_structure": "a calculated one from the Materials Project"}, "ground_state": {"method": "r²SCAN+rVV10", "program": "our DFT code", "energy_above_hull_meV_per_atom": 28, "magnetic_order": "none"}, "notes_on_the_results": {"notes": ["Part of Ta 5d lies far down, among the s bands, which pull its lower mark down to −9.4 eV, and can pull its centre too, which comes out at −3.64 eV, so neither is given as a value.", "Within 1.5 eV of the Fermi level the density of states, per eV and atom and averaged over about 0.1 eV, is highest (0.62) at +0.95 eV. Within 1.5 eV of the Fermi level it is lowest (0.16) at −1.15 eV.", "The remaining notes are on the crystal's structure and ground state.", "The crystal lies 28 meV per atom above another structure of this formula, a measured one (COD 2310532) in space group P6_3/mmc."]}, "run_times": {"this_property": ["Our DFT code, r²SCAN+rVV10 single point with density of states (3 atoms, 864 k-points, 5,324-point k-mesh for the density of states): 19 s on 4 vCPUs (AMD EPYC)."]}}